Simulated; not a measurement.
{"formula": "Zr6IrZn5", "space_group": "Cmmm", "property": "electric field gradients and quadrupole couplings", "method": {"name": "r²SCAN", "program": "dft", "known_error": "These runs use's own PAW data, which differ from the ground state's."}, "notes": ["The gradients are for atoms at rest. Vzz is the tensor's principal value of largest size. A coupling is the size of eQVzz/h, for the isotope's tabulated quadrupole moment Q (Stone, IAEA, INDC(NDS)-0833, 2021). A site's number counts its element's sites in the structure's order.", "Spin–orbit coupling is left out, which can move the gradients at and beside Ir. In our tests it moved some heavy elements' by next to nothing, and Bi's in Bi₂Se₃ by over half."], "caution": "Some of these results are doubtful; see the notes after them.", "structure": {"cell": {"a": 4.68, "b": 14.109, "c": 6.625}, "sites": [["Zr", "4k", 0, 0, 0.249], ["Zr", "8n", 0, 0.335, 0.2488], ["Ir", "2b", 0.5, 0, 0], ["Zn", "2c", 0.5, 0, 0.5], ["Zn", "4i", 0, 0.1691, 0], ["Zn", "4j", 0, 0.1699, 0.5]], "relaxed_in": "r²SCAN", "starting_structure": "a calculated one from the Alexandria database"}, "values": {"sites": {"Zr1": {"Vzz_1e21_V_per_m2": -4.52, "asymmetry": 0.62, "isotope": "91Zr", "quadrupole_coupling_size_MHz": 19.2, "highest_NQR_line_MHz": 5.42}, "Zr2": {"Vzz_1e21_V_per_m2": -4.18, "asymmetry": 0.0, "isotope": "91Zr", "quadrupole_coupling_size_MHz": 17.8, "highest_NQR_line_MHz": 5.34}, "Ir": {"Vzz_1e21_V_per_m2": 5.28, "asymmetry": 0.99, "isotope": "191Ir", "quadrupole_coupling_size_MHz": 104, "highest_NQR_line_MHz": 60.0}, "Zn1": {"Vzz_1e21_V_per_m2": 3.36, "asymmetry": 0.05, "isotope": "67Zn", "quadrupole_coupling_size_MHz": 9.92, "highest_NQR_line_MHz": 2.97}, "Zn2": {"Vzz_1e21_V_per_m2": -1.88, "asymmetry": 0.24, "isotope": "67Zn", "quadrupole_coupling_size_MHz": 5.56, "highest_NQR_line_MHz": 1.65}, "Zn3": {"Vzz_1e21_V_per_m2": 0.44, "asymmetry": 0.55, "isotope": "67Zn", "quadrupole_coupling_size_MHz": 1.3, "highest_NQR_line_MHz": 0.37}}}, "ground_state": {"method": "r²SCAN", "program": "dft", "energy_above_hull_meV_per_atom": 38, "magnetic_order": "none"}, "notes_on_the_results": {"notes": ["By Löwdin's projections in the DFT code, Ir's d orbitals hold 7.95 electrons, and dxy + dx²−y² − (dxz + dyz)/2 − dz² is +0.02, with z along the axis of Vzz. These counts move charge from anions to cations, so they compare only between sites with like neighbours, and to about 0.03 electron. A positive imbalance makes Vzz more positive, but uneven p orbitals, which aren't counted, often outweigh it.", "The gradient at Ir is less sure than the known error says.", "At Zr1, Zr2, Zn1, Zn2 and Zn3, a coarser mesh of k-points may change the gradient by up to a quarter, or by 0.04 × 10²¹ V/m² where it is small.", "Where the asymmetry is near 1, Vzz's sign and axis say little."]}, "run_times": {"this_property": ["r²SCAN single point with electric field gradients (12 atoms, 900 k-points): 4.7 min on 4 vCPUs (Intel Xeon).", "r²SCAN single point with electric field gradients on a coarser k-mesh as a check (12 atoms, 432 k-points): 46 s on 4 vCPUs (Intel Xeon).", "r²SCAN single point (12 atoms, 432 k-points): 16 s on 16 vCPUs (AMD EPYC).", "Together these used 26 vCPU-minutes."]}}